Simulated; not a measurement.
{"formula": "Ca2CeS4", "space_group": "Pbam", "property": "electric field gradients and quadrupole couplings", "method": {"name": "r²SCAN", "program": "dft", "known_error": "In our tests on 74 crystals, 83 quadrupole couplings of various elements lay typically 10% from the measured ones, and within 25% four times in five, though small ones can be far off."}, "notes": ["The gradients are for atoms at rest. Vzz is the tensor's principal value of largest size. A coupling is the size of eQVzz/h, for the isotope's tabulated quadrupole moment Q (Stone, IAEA, INDC(NDS)-0833, 2021). A site's number counts its element's sites in the structure's order.", "Spin–orbit coupling is left out, which can move the gradients at and beside Ce. In our tests it moved some heavy elements' by next to nothing, and Bi's in Bi₂Se₃ by over half.", "The remaining notes are on the crystal's structure and ground state.", "r²SCAN leaves the 4f electron of trivalent Ce at the Fermi level, which can make an insulator a metal. A partly filled 4f shell has several states in r²SCAN, and a calculation can end in one that is up to 0.1 eV per atom above the lowest.", "The gap in r²SCAN is typically 20 to 30% too narrow, by our tests."], "caution": "The crystal's structure or ground state is in some doubt; see the notes after the results.", "structure": {"cell": {"a": 7.05, "b": 11.879, "c": 4.114}, "sites": [["Ca", "4g", 0.0847, 0.3159, 0], ["Ce", "2b", 0, 0, 0.5], ["S", "4g", 0.2476, 0.043, 0], ["S", "4h", 0.1371, 0.7892, 0.5]], "relaxed_in": "r²SCAN", "starting_structure": "a calculated one from the Alexandria database"}, "values": {"sites": {"Ca": {"Vzz_1e21_V_per_m2": 1.61, "asymmetry": 0.6, "isotope": "43Ca", "quadrupole_coupling_size_MHz": 1.59, "highest_NQR_line_MHz": 0.327}, "Ce": {"Vzz_1e21_V_per_m2": 8.93, "asymmetry": 0.49}, "S1": {"Vzz_1e21_V_per_m2": 1.0, "asymmetry": 0.53, "Vzz_axis": "at 76° to its shortest bond (to Ce)", "isotope": "33S", "quadrupole_coupling_size_MHz": 1.68, "highest_NQR_line_MHz": 0.878}, "S2": {"Vzz_1e21_V_per_m2": -1.03, "asymmetry": 0.52, "Vzz_axis": "at 21° to its shortest bond (to Ce)", "isotope": "33S", "quadrupole_coupling_size_MHz": 1.74, "highest_NQR_line_MHz": 0.906}}}, "ground_state": {"method": "r²SCAN", "program": "dft", "energy_above_hull_meV_per_atom": 66, "magnetic_order": "none"}, "notes_on_the_results": {"notes": ["By Löwdin's projections, S1's p orbital along the axis of Vzz holds 1.60 electrons, and the two across it 1.57 each on average; S2's p orbital along the axis of Vzz holds 1.57 electrons, and the two across it 1.62 each on average. These counts move charge from anions to cations, so they compare only between sites with like neighbours, and to about 0.03 electron. In our tests an imbalance of under 0.2 electron followed the gradient poorly.", "The remaining notes are on the crystal's structure and ground state.", "Its Ce comes out tetravalent, with no moment, which is doubtful in a compound without N, O, F or Cl: in our tests Ce was trivalent in all 30 such compounds that had a gap and a measured structure, though most of their formulas ask for that. So the real crystal, if it exists, may have moments on Ce, and then a narrower gap or none, whatever the method's usual error."]}, "run_times": {"this_property": ["r²SCAN single point with electric field gradients (14 atoms, 112 k-points): 53 s on 4 vCPUs (Intel Xeon).", "r²SCAN single point (14 atoms, 112 k-points): 60 s on 4 vCPUs (Intel Xeon).", "Together these used 7.5 vCPU-minutes."]}}